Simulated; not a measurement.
{"formula": "La2Ni3AlGe4", "space_group": "P-4m2", "property": "electric field gradients and quadrupole couplings", "method": {"name": "r²SCAN", "program": "our DFT code", "known_error": "In our tests on 74 crystals, 83 quadrupole couplings of various elements lay typically 10% from the measured ones, and within 25% four times in five, though small ones can be far off."}, "notes": ["The gradients are for atoms at rest. Vzz is the tensor's principal value of largest size. A coupling is the size of eQVzz/h, for the isotope's tabulated quadrupole moment Q (Stone, IAEA, INDC(NDS)-0833, 2021). A site's number counts its element's sites in the structure's order."], "caution": "Some of these results are doubtful; see the notes after them.", "values": {"sites": {"La": {"Vzz_1e21_V_per_m2": 5.39, "asymmetry": 0.48, "isotope": "139La", "quadrupole_coupling_size_MHz": 26.8, "highest_NQR_line_MHz": 5.61}, "Ni1": {"Vzz_1e21_V_per_m2": -0.92, "asymmetry": 0.0, "isotope": "61Ni", "quadrupole_coupling_size_MHz": 3.62, "highest_NQR_line_MHz": 1.81}, "Ni2": {"Vzz_1e21_V_per_m2": -1.78, "asymmetry": 0.19, "isotope": "61Ni", "quadrupole_coupling_size_MHz": 6.97, "highest_NQR_line_MHz": 3.51}, "Al": {"Vzz_1e21_V_per_m2": -1.25, "asymmetry": 0.0, "Vzz_axis": "along c", "isotope": "27Al", "quadrupole_coupling_size_MHz": 4.42, "highest_NQR_line_MHz": 1.33}, "Ge1": {"Vzz_1e21_V_per_m2": -10.6, "asymmetry": 0.0, "isotope": "73Ge", "quadrupole_coupling_size_MHz": 50.2, "highest_NQR_line_MHz": 8.37}, "Ge2": {"Vzz_1e21_V_per_m2": -11.0, "asymmetry": 0.0, "isotope": "73Ge", "quadrupole_coupling_size_MHz": 52.2, "highest_NQR_line_MHz": 8.71}, "Ge3": {"Vzz_1e21_V_per_m2": -1.64, "asymmetry": 0.83, "isotope": "73Ge", "quadrupole_coupling_size_MHz": 7.75, "highest_NQR_line_MHz": 1.22}}}, "structure": {"cell": {"a": 4.166, "c": 10.186}, "sites": [["La", "2g", 0, 0.5, 0.2612], ["Ni", "1a", 0, 0, 0], ["Ni", "2g", 0, 0.5, 0.6181], ["Al", "1b", 0.5, 0.5, 0], ["Ge", "1c", 0.5, 0.5, 0.5], ["Ge", "1d", 0, 0, 0.5], ["Ge", "2g", 0, 0.5, 0.856]], "relaxed_in": "r²SCAN", "starting_structure": "a calculated one from the Alexandria database"}, "ground_state": {"method": "r²SCAN", "program": "our DFT code", "energy_above_hull_meV_per_atom": 71, "magnetic_order": "none"}, "notes_on_the_results": {"notes": ["By Löwdin's projections, Al's p orbital along the axis of Vzz holds 0.73 electrons, and the two across it 0.72 each on average. These counts move charge from anions to cations, so they compare only between sites with like neighbours, and to about 0.03 electron. In our tests an imbalance of under 0.2 electron followed the gradient poorly.", "The gradient at Ni1 and Ni2 is less sure than the known error says. In our repeats of gradients over 0.3 × 10²¹ V/m² that passed our other checks, our DFT code's and VASP's sizes differed by over a quarter at 17 of 48 sites of Ni and 12 of 44 of Ir, against 4% of all others.", "At La, Ni1, Ni2, Ge1, Ge2 and Ge3, a coarser mesh of k-points may change the gradient by up to a quarter, or by 0.04 × 10²¹ V/m² where it is small.", "Where the asymmetry is near 1, Vzz's sign and axis say little."]}, "run_times": {"this_property": ["Our DFT code, r²SCAN single point with electric field gradients (10 atoms, 2,250 k-points): 44 s on 16 vCPUs (AMD EPYC).", "Our DFT code, r²SCAN single point with electric field gradients (10 atoms, 1,024 k-points): 57 s on 4 vCPUs (AMD EPYC).", "Our DFT code, r²SCAN single point (10 atoms, 486 k-points): 57 s on 4 vCPUs (AMD EPYC).", "Together these used 19 vCPU-minutes."]}}